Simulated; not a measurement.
{"formula": "Ce3Pd3Bi4", "space_group": "I-43d", "property": "sound speeds, the Debye temperature, and rough estimates of the thermal conductivity", "method": {"name": "Christoffel's equation for sound, starting from the crystal as relaxed in LDA", "program": "dft", "run_in": "LDA", "by_quantity": ["Debye temperature, longitudinal speed of sound, transverse speed of sound: LDA, from the elastic constants"], "in_general": "The elastic constants, from strained cells in the ground state's own method, give the speeds and the Debye temperature. Cahill's model gives the conductivity of a glass, and Slack's formula a rough one for the crystal, with no scattering calculated and the anharmonicity guessed from Poisson's ratio. In our test on 51 measured crystals, with r²SCAN's elastic constants, Slack's was typically off by a factor of 2.6, either way. The ground state's own program gives the stresses. Our own scripts fit the elastic constants to them, and apply the published formulas."}, "values": {"longitudinal_sound_speed_of_a_polycrystal_in_km/s": 3.69, "shear_sound_speed_of_a_polycrystal_in_km/s": 1.94, "Debye_mean_of_the_sound_speeds_in_km/s": 2.17, "highest_sound_speed_in_any_direction_in_km/s": 3.71, "lowest_sound_speed_in_any_direction_in_km/s": 1.91, "acoustic_impedance_of_a_polycrystal_in_MRayl": 40.9, "Debye_temperature_from_the_elastic_constants_in_K": 225, "least_lattice_thermal_conductivity_at_300_K_by_Cahill's_model_in_W/(m_K)": 0.49, "lattice_thermal_conductivity_at_300_K_by_Slack's_formula_in_W/(m_K)": 2.1}, "structure": {"cell": {"a": 9.813}, "sites": [["Ce", "12a", 0.375, 0, 0.25], ["Pd", "12b", 0.875, 0, 0.25], ["Bi", "16c", 0.0865, 0.0865, 0.0865]], "relaxed_in": "LDA", "starting_structure": "a calculated one from the Materials Project"}, "notes_on_the_results": {"notes": ["Sound, from the elastic constants by the DFT code's LDA: in a polycrystal 3.69 km/s lengthwise and 1.94 in shear, from a bulk modulus of 95.4 GPa, a shear modulus of 41.7 GPa and a density of 11.07 g/cm³. Its acoustic impedance is 40.9 MRayl.", "The three waves' speeds in km/s are 3.67, 1.96 and 1.96 along a. Over all directions they range from 1.91 to 3.71.", "Debye temperature: 225 K, from a mean speed of 2.17 km/s, which is over the single crystal's directions and weights the slowest waves most.", "Cahill's model gives 0.49 W/(m K) at 300 K for the conductivity that its lattice would have as a glass, which is roughly the least that it could have.", "Slack's formula gives 2.1 W/(m K) at 300 K, for 20 atoms in the primitive cell and a Grüneisen parameter of 1.83, which is only guessed from Poisson's ratio, 0.31. No scattering of phonons was calculated."]}, "run_times": {"this_calculation": ["LDA relaxation in a fixed cell for the elastic constants, 2 runs (20 atoms, 8×8×8 k-mesh): 5.6 min (4 steps) and 11 min (5 steps) on 16 vCPUs."]}}